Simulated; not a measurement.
{"formula": "Cs2KPdF6", "space_group": "I4/mmm", "property": "orbital make-up of the electronic states", "method": {"name": "r²SCAN, with Löwdin's projections of the states", "program": "our DFT code", "known_error": "In our tests on 61 crystals, our DFT code and VASP agreed within 0.05 eV on a centre and 1 point on a share nine times in ten, but another choice of orbitals often changes a share by 10 to 60% of itself, and typically moves a centre by 0.1 eV, or by 0.3 for an early metal's d and 0.7 for a metal's p."}, "notes": ["Our DFT code projects the states on free atoms' orbitals, made orthogonal by Löwdin's method, and our own script averages over energy, so counts and shares are approximate.", "A shell's centre is the mean energy of the middle 80% of its filled states, over all its element's atoms, and its marks are the means around their 10% and 90% points. Its count includes its share of the bonds, so a formally empty shell has one too.", "What a shell has below the lowest energy that is counted, as in the 2s bands of N, O and F, is left out, so its count can be short.", "Energies are from the valence-band top, and states are counted down to −12 eV, or −17 for Cs 5p and K 3p. A shell may have gaps between its marks, so its centre is a mean and needn't be a level. Weight in a distant band can pull a mark far out, and the centre too.", "The shares of the highest filled and the lowest empty state are means over any states that are degenerate with them. Those within 0.3 eV can differ, since a flatter band nearby can outweigh that state.", "The rest of the states lies in shells that aren't named, such as most elements' outer s, or in no orbital, as between the atoms. Most metals' empty p shells aren't projected on, so their neighbours' counts and shares take in part of that weight.", "The empty d shell of Cs isn't projected on, so the other atoms' shares take in part of that weight.", "These states are calculated without spin–orbit coupling, which would split Cs 5p.", "The remaining notes are on the crystal's structure and ground state.", "r²SCAN can choose the wrong magnetic order, or give one to a crystal that really has none."], "caution": "The crystal's structure or ground state is in some doubt; see the notes after the results.", "values": {"filled_shells": {"Cs 5p": {"electrons_per_atom": 5.9, "centre_eV": -6.95, "lower_mark_eV": -7.2, "upper_mark_eV": -6.0}, "K 3p": {"electrons_per_atom": 6.0, "centre_eV": -11.87, "lower_mark_eV": -11.9, "upper_mark_eV": -11.8}, "Pd 4d": {"electrons_per_atom": 7.9, "centre_eV": -3.12, "lower_mark_eV": -6.1, "upper_mark_eV": -0.9}, "F 2p": {"electrons_per_atom": 5.7, "centre_eV": -3.59, "lower_mark_eV": -5.6, "upper_mark_eV": -2.0}}, "shares_within_0.3_eV_of_the_valence_band_top_percent": {"Pd 4d": 49, "F 2p": 47, "the rest": 4}, "shares_within_0.3_eV_of_the_conduction_band_bottom_percent": {"Pd 4d": 55, "F 2p": 40, "the rest": 5}, "shares_of_the_highest_filled_state_percent": {"Pd 4d": 49, "F 2p": 47, "the rest": 4}, "shares_of_the_lowest_empty_state_percent": {"Pd 4d": 55, "F 2p": 39, "the rest": 6}}, "structure": {"cell": {"a": 6.364, "c": 9.437}, "sites": [["Cs", "4d", 0, 0.5, 0.25], ["K", "2a", 0, 0, 0], ["Pd", "2b", 0, 0, 0.5], ["F", "4e", 0, 0, 0.2684], ["F", "8h", 0.2816, 0.2816, 0]], "relaxed_in": "r²SCAN", "starting_structure": "a calculated one from the Materials Project"}, "ground_state": {"method": "r²SCAN", "program": "our DFT code", "energy_above_hull_meV_per_atom": 0, "magnetic_order": "antiferromagnetic"}, "notes_on_the_results": {"notes": ["The highest energy at which Cs 5p holds most of the states is −6.60 eV, and the next band begins 0.10 eV above that. The highest energy at which K 3p holds most of the states is −11.75 eV, and the next band begins 4.30 eV above that.", "The remaining notes are on the crystal's structure and ground state.", "Learned potentials relaxed some other structures of this formula and put them higher, and DFT didn't calculate them, so one may still be lower.", "Without a U, the gap in r²SCAN of a compound with moments on an open d shell can be several times too narrow."]}, "run_times": {"this_property": ["Our DFT code, r²SCAN single point with density of states (20 atoms, 5×5×5 k-mesh, 11×11×11 k-mesh for the density of states, spin-polarised): 76 s on 16 vCPUs (AMD EPYC)."]}}